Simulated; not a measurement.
{"formula": "C16H16O2S", "space_group": "P-1", "property": "Bader charges", "method": {"name": "r²SCAN+rVV10, with Bader's analysis of the density", "program": "our DFT code", "known_error": "In our tests on over 100 crystals, our DFT code's and VASP's mean charges of an element differed by 0.01 e in the median, and by about 0.3 e at most, in perchlorates, where our DFT code's match a calculation with all the electrons."}, "notes": ["Sites are numbered by element in the order of the structure's list, and are given only where an element's atoms differ by 0.05 e or more.", "A Bader charge is not an oxidation state: in a salt it's usually smaller, and in an alloy it also counts how the atoms share the space.", "Our own script averages the atoms' charges, and gives any maximum of the density on a bond between two like atoms of a non-metal or metalloid to those atoms.", "The remaining notes are on the crystal's structure and ground state.", "In a crystal of molecules, the gap in r²SCAN+rVV10 was typically 35 to 45% narrower than by G₀W₀ in our tests."], "structure": {"cell": {"a": 7.464, "b": 8.013, "c": 11.378, "alpha": 85.6, "beta": 83.23, "gamma": 71.89}, "sites": [["C", "2i", 0.0401, 0.4417, 0.2149], ["C", "2i", 0.0661, 0.709, 0.0517], ["C", "2i", 0.1128, 0.3067, 0.9075], ["C", "2i", 0.1275, 0.4417, 0.8225], ["C", "2i", 0.2151, 0.4595, 0.1726], ["C", "2i", 0.2299, 0.5946, 0.0912], ["C", "2i", 0.2395, 0.9971, 0.3492], ["C", "2i", 0.237, 0.7051, 0.4436], ["C", "2i", 0.2516, 0.8723, 0.455], ["C", "2i", 0.246, 0.4025, 0.5194], ["C", "2i", 0.2571, 0.5818, 0.5377], ["C", "2i", 0.2781, 0.9176, 0.5656], ["C", "2i", 0.2801, 0.1799, 0.9535], ["C", "2i", 0.2945, 0.7996, 0.6638], ["C", "2i", 0.2893, 0.629, 0.6485], ["C", "2i", 0.307, 0.8654, 0.7815], ["H", "2i", 0.0316, 0.3361, 0.2784], ["H", "2i", 0.0731, 0.8148, -0.0118], ["H", "2i", 0.0937, 1.0476, 0.3258], ["H", "2i", 0.1361, 0.3705, 0.5808], ["H", "2i", 0.168, 0.9525, 0.8141], ["H", "2i", 0.2862, 0.1085, 0.3662], ["H", "2i", 0.2143, 0.6684, 0.3578], ["H", "2i", 0.2136, 0.3947, 0.4294], ["H", "2i", 0.2862, 0.0483, 0.577], ["H", "2i", 0.3416, 0.367, 0.2045], ["H", "2i", 0.3668, 0.6104, 0.0603], ["H", "2i", 0.4053, 0.9431, 0.7733], ["H", "2i", 0.3268, 0.9301, 0.2725], ["H", "2i", 0.3803, 0.3023, 0.5338], ["H", "2i", 0.3685, 0.969, 0.0479], ["H", "2i", 0.3495, 0.7598, 0.8483], ["O", "2i", 0.2453, 0.0575, 0.029], ["O", "2i", 0.4429, 0.1852, 0.9227], ["S", "2i", 0.3486, 0.4628, 0.763]], "relaxed_in": "r²SCAN+rVV10", "starting_structure": "a measured one from the Crystallography Open Database"}, "values": {"mean_charges_e": {"C": 0.06, "H": 0.08, "O": -1.24, "S": 0.19}, "charges_of_unlike_sites_e": {"C1": -0.01, "C2": -0.03, "C3": 0.01, "C4": -0.18, "C5": -0.05, "C6": -0.02, "C7": -0.02, "C8": -0.04, "C9": -0.01, "C10": -0.02, "C11": 0.0, "C12": -0.04, "C13": 1.61, "C14": -0.01, "C15": -0.18, "C16": -0.03, "H1": 0.07, "H2": 0.09, "H3": 0.04, "H4": 0.03, "H5": 0.03, "H6": 0.01, "H7": 0.05, "H8": 0.01, "H9": 0.04, "H10": 0.05, "H11": 0.08, "H12": 0.03, "H13": 0.04, "H14": 0.05, "H15": 0.66, "H16": 0.04}, "mean_basin_volumes_Å3": {"C": 10.1, "H": 6.2, "O": 16.8, "S": 22.8}}, "ground_state": {"method": "r²SCAN+rVV10", "program": "our DFT code", "energy_above_hull_meV_per_atom": 130, "magnetic_order": "none"}, "notes_on_the_results": {"notes": ["The remaining notes are on the crystal's structure and ground state.", "Its volume ends 7% smaller than in the measured structure from which it began. The calculation leaves out thermal and zero-point expansion."]}, "run_times": {"this_property": ["Our DFT code, r²SCAN+rVV10 single point with Bader charges (70 atoms, 75 k-points): 41 s on 16 vCPUs (AMD EPYC)."]}}